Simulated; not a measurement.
{"formula": "K2FeF5", "space_group": "C2/m", "property": "magnetic ground state among collinear orders", "method": {"name": "r²SCAN+U (U = 2.5 eV on Fe)", "program": "dft", "known_error": "On oxides and halides with a U in our tests, it told rightly whether a magnet has a net moment or is an antiferromagnet in 158 of 184, missed measured ordered moments by 0.3 μB on average, and gave an order to 10 of 11 that really have none. Its competing phases and elements may have used one too. Put on one zero, their energies agreed within 0.13 meV per atom in nine of ten, but about one magnetic run in fifty ended in another state."}, "notes": ["The moments are spins alone, and a site's is that within a sphere whose radius is about 0.4 of its atom's shortest bond.", "A label such as F2 counts that element's sites, in the structure's order.", "In our tests on five chlorides and bromides, the gap in r²SCAN with a U was up to 1.5 eV too narrow. We have tested no fluoride, whose gap may be several eV too narrow."], "caution": "Some of these results are doubtful; see the notes after them.", "structure": {"cell": {"a": 13.051, "b": 5.716, "c": 7.259, "beta": 118.4}, "sites": [["K", "4i", 0.0276, 0, 0.7542], ["K", "4i", 0.3329, 0, 0.7282], ["Fe", "4i", 0.313, 0, 0.2224], ["F", "4e", 0.25, 0.25, 0], ["F", "4i", 0.1576, 0, 0.1937], ["F", "4i", 0.4438, 0, 0.1708], ["F", "8j", 0.1357, 0.2579, 0.5748]], "relaxed_in": "r²SCAN+U (U = 2.5 eV on Fe)", "starting_structure": "a measured one from the Crystallography Open Database"}, "values": {"magnetic_order": "antiferromagnetic", "kind_of_order_is_decided_in_this_method": true, "net_moment_μB_per_formula_unit": 0.0, "site_moments_μB": {"Fe": [4.03, -4.03], "F2": [0.09, -0.09], "F3": [0.1, -0.1], "F4": [0.12, -0.12]}, "list_of_orders": [{"order": "the ground state's order (spins opposed in all of the Fe–Fe pairs at 4.05 Å, all at 4.61 Å, none at 5.73 Å, all at 5.77 Å and all at 7.02 Å)", "energy_meV_per_magnetic_atom": -38}, {"order": "spins opposed in all of the Fe–Fe pairs at 4.05 Å, all at 4.61 Å, none at 5.73 Å, none at 5.77 Å and none at 7.02 Å", "energy_meV_per_magnetic_atom": -38}, {"order": "spins opposed in all of the Fe–Fe pairs at 4.05 Å, none at 4.61 Å, none at 5.73 Å, all at 5.77 Å and none at 7.02 Å", "energy_meV_per_magnetic_atom": -38}, {"order": "spins opposed in all of the Fe–Fe pairs at 4.05 Å, none at 4.61 Å, none at 5.73 Å, none at 5.77 Å and all at 7.02 Å", "energy_meV_per_magnetic_atom": -38}, {"order": "parallel spins", "energy_meV_per_magnetic_atom": 0}]}, "ground_state": {"method": "r²SCAN+U", "program": "dft", "energy_above_hull_meV_per_atom": 0}, "notes_on_the_results": {"notes": ["By their coarse meshes of k-points, the list's energies can be several meV off.", "Spins are opposed in all of the Fe–Fe pairs at 4.03 Å and in all at 4.62 Å. The spins form alternating (001) layers, 2.8 to 3.5 Å apart. The pairs that F bridges at over 140° are Fe–F–Fe at 4.03 Å (180°), all opposed.", "This is the lowest state found from 13 collinear starts. The list's distances and energies, per Fe, are from rougher runs with fewer k-points, on the structure relaxed from parallel spins. With the two compared states relaxed and with the full k-points, this state lies 39 meV per Fe below parallel spins. The list leaves out further states, from −19.4 up."]}}